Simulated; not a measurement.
{"formula": "ZrS2", "space_group": "R-3m", "property": "lattice thermal conductivity", "of": {"temperature_K": 300}, "method": {"name": "the phonons' Boltzmann equation with three-phonon, four-phonon and isotope scattering, and wave-like tunnelling between branches, on forces from r²SCAN+rVV10", "program": "The DFT code, phono3py 4.13 and FourPhonon 1.3, with our own scripts for the force constants", "known_error": "In our test of r²SCAN+rVV10 near 300 K on 14 crystals of layers or chains, and none of molecules, it was typically a factor of 1.4 from the measured value, and mostly too high."}, "notes": ["The conductivity is a mean over directions, for the perfect lattice as it is at 0 K, whether or not that survives to this temperature.", "The force constants were fitted to the forces in 96 randomly displaced supercells, with Born charges found by perturbation theory with r²SCAN.", "Across weak bonds the value is the least sure: in three layered crystals, other random supercells moved it by 11 to 24%, and the ratio of the best direction to the worst by up to 37%.", "The strongest bonds set the cubic forces' share, which says little of a loosely held atom.", "The carriers' medians are weighted by the heat that each mode carries, and that of the free path needn't be the product of the other two. These medians follow whichever modes still carry the heat, so more scattering can raise them.", "The carriers' speed along a direction is only its part that way, and the figures that name no direction are of the mean.", "Branches are counted from the lowest at each wavevector.", "The phonons' mesh has 5,415 wavevectors, and a listed mode's share of the heat is that of all its equivalent wavevectors together. The modes nearest Γ also stand for the longer waves that the mesh misses, so their shares, and those of the lowest frequencies, depend on the mesh.", "Tunnelling between branches is in the conductivity, and is left out of the shares of the heat and of the medians.", "The grains' walls are taken to scatter every phonon. The values by axis within one grain include tunnelling.", "Wavevectors q are in the reciprocal axes of the conventional cell."], "caution": "Some of these results are doubtful; see the notes after them.", "structure": {"cell": {"a": 3.679, "c": 17.975}, "sites": [["Zr", "3a", 0, 0, 0], ["S", "6c", 0, 0, 0.2532]], "relaxed_in": "r²SCAN+rVV10", "starting_structure": "a calculated one from the Alexandria database"}, "values": {"conductivity_W_per_m_K": 11, "conductivity_by_axis_W_per_m_K": {"a": 16, "b": 16, "c": 2.4}, "isotopically_pure_conductivity_W_per_m_K": 11, "conductivity_in_100_nm_grains_W_per_m_K": 5.9, "conductivity_by_axis_within_one_100_nm_grain_W_per_m_K": {"a": 8.3, "b": 8.3, "c": 1.3}, "frequency_below_which_heat_is_carried_in_100_nm_grains_cm-1": {"50%": 87, "90%": 165}, "percent_of_heat_by_the_lowest_three_branches_in_100_nm_grains": 93, "lattice_thermal_diffusivity_mm2_per_s": 6.9, "isochoric_heat_capacity_MJ_per_m3_K": 1.6, "heat_carriers": {"median_free_path_nm": 68, "median_speed_km_per_s": 3.7, "median_lifetime_ps": 17, "percent_of_heat_capacity_that_carries_half_the_heat": 1.3}, "heat_carriers_along_the_best_direction": {"median_speed_km_per_s": 3.2, "median_lifetime_ps": 15, "percent_of_heat_capacity_that_carries_half_the_heat": 0.73}, "heat_carriers_along_the_worst_direction": {"median_speed_km_per_s": 2.0, "median_lifetime_ps": 33, "percent_of_heat_capacity_that_carries_half_the_heat": 0.2}, "frequency_below_which_heat_is_carried_cm-1": {"50%": 51, "90%": 149}, "percent_of_heat_by_frequency_cm-1": {"0 to 40": 45, "40 to 60": 12, "60 to 80": 6, "80 to 100": 9, "100 to 120": 8, "120 to 140": 7, "140 to 160": 5, "160 to 180": 3, "over 180": 4}, "percent_of_heat_by_branch": {"1": 13, "2": 32, "3": 51, "4": 1, "5": 1, "6": 0, "7 to 9": 2}, "modes_that_carry_the_most_heat": [{"branch": 3, "at": "q = (1/19, 0, 0)", "equivalent_wavevectors": 6, "frequency_cm-1": 34, "speed_km_per_s": 6.1, "lifetime_ps": 100, "percent_of_heat": 5.0}, {"branch": 3, "at": "q = (0, 1/19, 1/5)", "equivalent_wavevectors": 6, "frequency_cm-1": 35, "speed_km_per_s": 6.0, "lifetime_ps": 98, "percent_of_heat": 3.7}, {"branch": 2, "at": "q = (1/19, 0, 0)", "equivalent_wavevectors": 6, "frequency_cm-1": 21, "speed_km_per_s": 3.7, "lifetime_ps": 190, "percent_of_heat": 3.4}, {"branch": 3, "at": "q = (1/19, 0, 1/5)", "equivalent_wavevectors": 6, "frequency_cm-1": 34, "speed_km_per_s": 6.0, "lifetime_ps": 90, "percent_of_heat": 3.4}, {"branch": 2, "at": "q = (1/19, 0, 1/5)", "equivalent_wavevectors": 6, "frequency_cm-1": 22, "speed_km_per_s": 3.7, "lifetime_ps": 170, "percent_of_heat": 2.4}, {"branch": 2, "at": "q = (0, 1/19, 1/5)", "equivalent_wavevectors": 6, "frequency_cm-1": 21, "speed_km_per_s": 3.7, "lifetime_ps": 160, "percent_of_heat": 2.2}, {"branch": 3, "at": "q = (0, 1/19, 2/5)", "equivalent_wavevectors": 6, "frequency_cm-1": 36, "speed_km_per_s": 5.7, "lifetime_ps": 73, "percent_of_heat": 1.9}, {"branch": 3, "at": "q = (1/19, 0, 2/5)", "equivalent_wavevectors": 6, "frequency_cm-1": 35, "speed_km_per_s": 5.7, "lifetime_ps": 69, "percent_of_heat": 1.8}], "heat_capacity_weighted_anharmonic_linewidth_percent_of_frequency": 5.0, "cubic_forces_at_classical_thermal_displacements_percent_of_harmonic": 18, "four_phonon_percent_of_heat_carrying_phonons_scattering": 8, "tunnelling_percent_of_conductivity": 1}, "measured": ["Measured on ZrS2 (P-3m1): thermal conductivity 2.22 W/(m K)."], "ground_state": {"method": "r²SCAN+rVV10", "program": "dft", "energy_above_hull_meV_per_atom": 8, "magnetic_order": "none"}, "notes_on_the_results": {"notes": ["The conductivity would be 14% higher without four-phonon scattering, and 7% lower in the relaxation-time approximation.", "Our own correction for the longest sound waves, which phono3py's mesh samples poorly, gives 9% of the conductivity.", "By the fitted force constants, the lowest optical mode at Γ is 162 cm⁻¹, moving the atoms mostly perpendicular to c, with 59% of its kinetic energy on S and 41% on Zr; and the lowest mode of the waves that double the cell, at q = (0, 0, 3/2), is 19 cm⁻¹, moving the atoms mostly perpendicular to c, with 61% of its kinetic energy on Zr and 39% on S. Under 40 cm⁻¹ the fit can be off by tens of cm⁻¹, and can hide a weak instability. A mode can be low because its atoms are heavy, so these shares needn't show which atom is held most loosely.", "At 300 K its phonons are strongly damped. Heat then also shifts their frequencies, which is left out, and can change the value by a third or more.", "A separate calculation of its harmonic spectrum, by frozen waves, found no imaginary mode at its own wavevectors.", "The remaining notes are on the crystal's structure and ground state.", "The crystal lies 8 meV per atom above another structure of this formula, in space group P-3m1.", "At its size, the gap in r²SCAN+rVV10 is typically 20 to 40% too narrow, by our tests, and can be under half the real one."]}, "run_times": {"this_property": ["Drawing of randomly displaced supercells: 1 s on 4 vCPUs (AMD EPYC).", "r²SCAN+rVV10 single point, 48 runs: from 5 s (24 atoms, 18 k-points) to 16 s (30 atoms, 18 k-points) on 16 vCPUs, summing to 6.9 min.", "r²SCAN+rVV10 single point, 52 runs: from 8 s (18 atoms, 15 k-points) to 17 s (30 atoms, 2×2×2 k-mesh) on 4 vCPUs (AMD EPYC), summing to 11 min.", "r²SCAN DFPT permittivity and Born charges with their ground state (3 atoms, 242 k-points, further k-points of its own for the field's response): 14 s on 4 vCPUs (AMD EPYC).", "phono3py and FourPhonon, phonon Boltzmann transport with three-phonon scattering and randomly sampled four-phonon processes, after a fit of force constants to given forces (3 atoms, 5,415 three-phonon q-points): 3.9 min on 16 vCPUs (AMD EPYC).", "Together these used 3.6 vCPU-hours."]}}